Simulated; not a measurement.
{"formula": "LaPd6Al12", "space_group": "R-3m", "property": "Bader charges", "method": {"name": "r²SCAN, with Bader's analysis of the density", "program": "our DFT code", "known_error": "In our tests on over 100 crystals, our DFT code's and VASP's mean charges of an element differed by 0.01 e in the median, and by about 0.3 e at most, in perchlorates, where our DFT code's match a calculation with all the electrons."}, "notes": ["Sites are numbered by element in the order of the structure's list, and are given only where an element's atoms differ by 0.05 e or more.", "A Bader charge is not an oxidation state: in a salt it's usually smaller, and in an alloy it also counts how the atoms share the space.", "Our own script averages the atoms' charges, and gives any maximum of the density on a bond between two like atoms of a non-metal or metalloid to those atoms.", "Electrons between the atoms, as in an electride, count as an atom's unless the density has a maximum there."], "values": {"mean_charges_e": {"La": 1.42, "Pd": -2.82, "Al": 1.29}, "charges_of_unlike_sites_e": {"Al1": 1.53, "Al2": 1.05}, "mean_basin_volumes_Å3": {"La": 24.7, "Pd": 28.8, "Al": 10.5}}, "structure": {"cell": {"a": 11.318, "c": 8.746}, "sites": [["La", "3a", 0, 0, 0], ["Pd", "18h", 0.143, 0.857, 0.5786], ["Al", "18g", 0.3846, 0, 0.5], ["Al", "18h", 0.0849, 0.9151, 0.3211]], "relaxed_in": "r²SCAN", "starting_structure": "a calculated one from the Alexandria database"}, "ground_state": {"method": "r²SCAN", "program": "our DFT code", "energy_above_hull_meV_per_atom": 99, "magnetic_order": "none"}, "run_times": {"this_property": ["Our DFT code, r²SCAN single point with Bader charges (19 atoms, 7×7×7 k-mesh): 26 s on 16 vCPUs (AMD EPYC)."]}}